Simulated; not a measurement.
{"formula": "KNa2CuO2", "space_group": "I4mm", "property": "surface energy and band edges", "of": {"face": "(1 1 0)", "termination": "half a plane of Na, with KCuO2 at 1.54 Å beneath it as cut"}, "method": {"name": "r²SCAN on a slab, with HSE06 for the band edges that are marked so", "program": "dft", "known_error": "In our tests on ten faces, ionisation energies were on average 0.4 eV off in HSE06 and 0.8 in r²SCAN, and up to 1.1 and 1.7 too low (MgO), and seven faces' affinities 0.3 and 0.4 eV off on average, and up to 0.9 and 1.2; the surface energy is untested."}, "notes": ["The band edges are the crystal's own, and leave out the face's states in the gap.", "The cut leaves half of one plane on each side, and a face that ends in a whole plane can have very different values.", "The cut breaks 12.3 Na–O (2.26 to 2.45 Å) and 6.1 K–O (3.25 Å) bonds per nm², for the two new faces together.", "The slab is bare and stoichiometric. A learned potential (PET-OMat) chose its cut and starting positions, from which r²SCAN relaxed it, with its middle held. A reconstruction may have been missed.", "The remaining notes are on the crystal's structure and ground state.", "A real form can lie above another if it is made at high pressure or temperature. DFT can also misrank two forms, as r²SCAN puts rutile above anatase, and hcp Co above bcc.", "r²SCAN binds monovalent Cu in oxides too weakly against divalent Cu and the metal, by about 0.1 eV for each Cu atom in our test against measurement. So it makes Cu₂O unstable against CuO and Cu, though the real one is stable.", "r²SCAN puts Cu's and Ag's filled d levels too high, so such a compound's gap is typically 0.8 to 1.5 eV too narrow, and can close."], "caution": "Some of these results are doubtful; see the notes after them.", "structure": {"cell": {"a": 4.355, "c": 10.601}, "sites": [["K", "2a", 0, 0, 0], ["Na", "4b", 0, 0.5, 0.2035], ["Cu", "2a", 0, 0, 0.4288], ["O", "2a", 0, 0, 0.2606], ["O", "2a", 0, 0, 0.5978]], "relaxed_in": "r²SCAN", "starting_structure": "a calculated one from the Materials Project", "slab": {"atoms": 84, "thickness_A": 21.6, "surface_cell": {"a": 6.16, "b": 10.6, "gamma": 90.0}}}, "values": {"surface_energy_J_per_m2": 0.49, "ionisation_energy_eV": 1.87, "electron_affinity_eV": -0.14, "ionisation_energy_hse06_eV": 2.64, "electron_affinity_hse06_eV": -0.64, "gap_at_face_eV": 0.91, "empty_surface_states_below_conduction_bottom_eV": 1.1, "tensile_surface_stress_averaged_over_directions_N_per_m": 0.2, "outer_atoms_move_out_from_slab_middle_A": {"Na": -0.44}}, "ground_state": {"method": "r²SCAN", "program": "dft", "energy_above_hull_meV_per_atom": 7, "magnetic_order": "none"}, "notes_on_the_results": {"notes": ["Those differ slightly, which adds to the error of any difference between the runs, and can by itself fail a check.", "The lowest of the face's empty states lies only 0.96 eV under the vacuum level, and so may reach well outside the face.", "The remaining notes are on the crystal's structure and ground state.", "The crystal lies 7 meV per atom above another structure of this formula, one from Alexandria in space group Pnnm."]}, "run_times": {"this_property": ["The learned potential PET-OMat, first guess at the structure, which DFT may not use (6 atoms): 7 s on 4 vCPUs (Intel Xeon).", "The learned potential PET-OMat, screening and relaxations of candidate slabs, 4 runs (at most 128 atoms): from 35 s (1 face) to 4.3 min (12 faces) on 16 vCPUs (Intel Xeon), summing to 7.0 min.", "r²SCAN relaxation in a fixed cell, 4 runs (cell with vacuum, 5 steps): from 16 s (30 atoms, 8 k-points) to 2.5 min (84 atoms, 12 k-points) on 16 vCPUs (Intel Xeon), summing to 4.2 min.", "r²SCAN single point, 8 runs: from 5 s (6 atoms, 120 k-points) to 93 s (6 atoms, 2,873 k-points) on 4 vCPUs, summing to 3.8 min.", "r²SCAN single point, 10 runs: from 27 s (48 atoms, 10 k-points, cell with vacuum) to 3.6 min (84 atoms, 45 k-points, cell with vacuum) on 16 vCPUs (Intel Xeon), summing to 14 min.", "r²SCAN single point with band energies, 2 runs (cell with vacuum): 62 s (48 atoms, 10 k-points, bands at 21 k-points) and 2.6 min (84 atoms, 15 k-points, bands at 14 k-points) on 16 vCPUs (Intel Xeon).", "r²SCAN single point with band energies, 2 runs (6 atoms, bands at 1 k-point): 4 s (147 k-points) and 5 s (75 k-points) on 4 vCPUs.", "HSE06 single point with band energies (6 atoms, 147 k-points, bands at 1 k-point): 17 s on 16 vCPUs (Intel Xeon).", "HSE06 single point, 2 runs (6 k-points, cell with vacuum): 66 s (30 atoms) and 2.6 min (60 atoms) on 16 vCPUs (Intel Xeon).", "r²SCAN single point, 2 runs (72 atoms, cell with vacuum): 6.5 min (12 k-points) and 22 min (63 k-points) on 16 vCPUs (Intel Xeon).", "Together these used 17 vCPU-hours.", "These runs were for 5 cuts of its faces together."]}}